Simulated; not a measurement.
{"formula": "Ga3AlO6", "space_group": "P-1", "property": "surface energy and band edges", "of": {"face": "(0 0 1)", "termination": "2 O, with GaAl at 0.68 Å beneath it as cut"}, "method": {"name": "r²SCAN on a slab, with HSE06 for the band edges that are marked so", "program": "dft", "known_error": "In our tests on ten faces, ionisation energies were on average 0.4 eV off in HSE06 and 0.8 in r²SCAN, and up to 1.1 and 1.7 too low (MgO), and seven faces' affinities 0.3 and 0.4 eV off on average, and up to 0.9 and 1.2; the surface energy is untested."}, "notes": ["The band edges are the crystal's own, and leave out the face's states in the gap.", "The cut breaks 11.0 Al–O (2.00 Å) and 11.0 Ga–O (2.09 Å) bonds per nm², for the two new faces together.", "The slab is bare and stoichiometric. A learned potential (PET-OMat) chose its cut and starting positions, from which r²SCAN relaxed it, with its middle held. A reconstruction may have been missed.", "The remaining notes are on the crystal's structure and ground state.", "The gap in r²SCAN is typically 20 to 30% too narrow, by our tests."], "caution": "Some of these results are doubtful; see the notes after them.", "structure": {"cell": {"a": 6.001, "b": 6.244, "c": 6.498, "alpha": 71.31, "beta": 62.51, "gamma": 76.06}, "sites": [["Ga", "2i", 0.0764, 0.3186, 0.1892], ["Ga", "2i", 0.1054, 0.1787, 0.7049], ["Ga", "2i", 0.401, 0.8149, 0.2957], ["Al", "2i", 0.4206, 0.6808, 0.8207], ["O", "2i", 0.0618, 0.6551, 0.0613], ["O", "2i", 0.1294, 0.9929, 0.248], ["O", "2i", 0.2335, 0.3286, 0.3884], ["O", "2i", 0.2851, 0.6709, 0.6145], ["O", "2i", 0.3706, 0.998, 0.7633], ["O", "2i", 0.4497, 0.352, 0.9365]], "relaxed_in": "r²SCAN", "starting_structure": "an ordered model of a disordered alloy, made by putting other elements into a structure from the Materials Project or the Crystallography Open Database and relaxing it with the learned potential PET-OMat", "slab": {"atoms": 60, "thickness_A": 16.8, "surface_cell": {"a": 6.0, "b": 6.24, "gamma": 76.1}}}, "values": {"surface_energy_J_per_m2": 1.49, "ionisation_energy_eV": 8.33, "electron_affinity_eV": 4.85, "ionisation_energy_hse06_eV": 9.18, "electron_affinity_hse06_eV": 4.54, "gap_at_face_eV": 2.19, "filled_surface_states_above_valence_top_eV": 1.29, "tensile_surface_stress_averaged_over_directions_N_per_m": -0.7, "outer_atoms_move_out_from_slab_middle_A": {"O": -0.14}}, "ground_state": {"method": "r²SCAN", "program": "dft", "energy_above_hull_meV_per_atom": 3, "magnetic_order": "none"}, "notes_on_the_results": {"notes": ["The surface stress isn't converged with thickness: a thinner slab gives -0.2 N/m."]}, "run_times": {"this_property": ["The learned potential PET-OMat, first guess at the structure, which DFT may not use (20 atoms): 10 s on 4 vCPUs (Intel Xeon).", "The learned potential PET-OMat, screening and relaxations of candidate slabs, 4 runs: from 2.4 min (at most 128 atoms, 1 face) to 7.4 min (at most 128 atoms, 13 faces) on 16 vCPUs, summing to 18 min.", "r²SCAN relaxation in a fixed cell (40 atoms, 9 k-points, cell with vacuum, 4 steps): 25 s on 4 vCPUs (Intel Xeon 6975P-C).", "r²SCAN relaxation in a fixed cell, 5 runs (9 k-points, cell with vacuum): from 14 s (40 atoms, 5 steps) to 39 s (100 atoms, 5 steps) on 16 vCPUs, summing to 1.8 min.", "r²SCAN single point, 5 runs: from 12 s (20 atoms, 80 k-points) to 45 s (40 atoms, 16 k-points, cell with vacuum) on 4 vCPUs, summing to 1.7 min.", "r²SCAN single point, 7 runs: from 7 s (20 atoms, 80 k-points) to 55 s (100 atoms, 12 k-points, cell with vacuum) on 16 vCPUs, summing to 2.3 min.", "r²SCAN single point with band energies, 3 runs (bands at 20 k-points, cell with vacuum): from 32 s (60 atoms, 16 k-points) to 57 s (100 atoms, 12 k-points) on 16 vCPUs (AMD EPYC), summing to 2.1 min.", "r²SCAN single point with band energies, 2 runs (20 atoms, bands at 1 k-point): 8 s (3×3×3 k-mesh) and 11 s (48 k-points) on 4 vCPUs (AMD EPYC).", "HSE06 single point with band energies (20 atoms, 3×3×3 k-mesh, bands at 2 k-points): 18 s on 16 vCPUs (Intel Xeon).", "HSE06 single point, 3 runs (4 k-points, cell with vacuum): from 3.8 min (40 atoms) to 8.5 min (60 atoms) on 16 vCPUs (AMD EPYC), summing to 17 min.", "Together these used 11 vCPU-hours.", "These runs were for 3 cuts of its faces together."]}}